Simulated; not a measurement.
{"formula": "HfCu2Ga2", "space_group": "I4/mmm", "property": "relaxed structure and formation energy", "method": {"name": "r²SCAN", "program": "dft", "known_error": "On alloys and other crystals with few anions or none in our tests, it missed measured formation enthalpies by 0.05 eV per atom and volumes by 1.5% on average. Its competing phases and elements may have used any of our builds. Put on one zero, their energies agreed within 0.13 meV per atom in nine of ten, but about one magnetic run in fifty ended in another state."}, "notes": ["A learned potential took the relaxation's first steps, and DFT finished it. No distortion of lower symmetry was looked for, except any that an order of spins or orbitals brings, so the crystal may be unstable against one.", "The values with spin–orbit coupling rest on a further run, with no atom moved. All the others leave it out.", "The hull is built from a list of measured and predicted phases of these elements, in the same method. Most of those were relaxed by a learned potential and then loosely by DFT, which in a few left the potential's cell as it was.", "In our tests the cohesive energies of 22 transition metals missed by 0.4 eV per atom on average, and a compound carries its elements' errors in proportion.", "The states at the Fermi level are averaged over about 0.1 eV.", "The formation energy is relative to hcp Hf, fcc Cu and α-Ga.", "Our list of phases has no other structure of this formula, so none was compared."], "values": {"formation_energy_eV_per_atom": -0.263, "energy_above_hull_meV_per_atom": 82, "cohesive_energy_eV_per_atom": 4.23, "band_gap_eV": 0.0, "states_at_fermi_level_per_eV_per_atom": 0.34, "unenhanced_sommerfeld_coefficient_mJ_per_K2_per_mol_of_atoms": 0.8, "density_g_per_cm3": 9.77, "volume_Å3_per_atom": 15.12, "magnetic_order": "none", "formation_energy_with_spin_orbit_eV_per_atom": -0.261, "band_gap_with_spin_orbit_eV": 0.0, "states_at_fermi_level_with_spin_orbit_per_eV_per_atom": 0.34, "dimensions_of_bonding": 3, "is_polar": false, "nearest_neighbours_Å": {"Ga–Ga": 2.35, "Cu–Ga": 2.38, "Hf–Ga": 2.95}, "neighbours": {"Hf": "8 Ga at 2.95 Å and 8 Cu at 3.22 Å", "Cu": "4 Ga at 2.38 Å, 4 Cu at 2.70 Å and 4 Hf at 3.22 Å [distorted cuboctahedron]", "Ga": "1 Ga at 2.35 Å, 4 Cu at 2.38 Å and 4 Hf at 2.95 Å"}, "shortest_distances_of_other_pairs_Å": {"Hf–Hf": 3.82}, "lowest_mixture_of_other_formulas": [{"formula": "HfCu6Ga6", "space_group": "Immm", "share_of_atoms": 0.52, "formation_energy_eV_per_atom": -0.233, "structure_is_from": "Alexandria"}, {"formula": "HfCuGa", "space_group": "P6_3mc", "share_of_atoms": 0.48, "formation_energy_eV_per_atom": -0.467, "structure_is_from": "Alexandria"}], "energy_above_that_mixture_meV_per_atom": 82}, "structure": {"cell": {"a": 3.823, "c": 10.349}, "sites": [["Hf", "2a", 0, 0, 0], ["Cu", "4d", 0, 0.5, 0.25], ["Ga", "4e", 0, 0, 0.3867]], "relaxed_in": "r²SCAN", "before_relaxation": {"source": "a calculated one from the Alexandria database", "space_group": "I4/mmm", "cell": {"a": 3.837, "c": 10.572}, "sites": [["Hf", "2a", 0, 0, 0], ["Cu", "4d", 0, 0.5, 0.25], ["Ga", "4e", 0, 0, 0.3881]]}}, "notes_on_the_results": {"notes": ["No lower state came from starting with parallel or opposed spins."]}, "run_times": {"relaxation_and_ground_state": ["The learned potential PET-MAD, first guess at the structure, which DFT may not use (5 atoms): 12 s on 4 vCPUs (AMD EPYC).", "r²SCAN single point, 9 runs: from 6 s (5 atoms, 400 k-points, light settings) to 25 s (10 atoms, 200 k-points, spin-polarised, light settings) on 4 vCPUs (Intel Xeon), summing to 1.8 min.", "r²SCAN single point (10 atoms, 288 k-points, spin-polarised, light settings): 12 s on 16 vCPUs (Intel Xeon).", "r²SCAN relaxation, 2 runs (5 atoms): 20 s (512 k-points, 6 steps) and 37 s (1,125 k-points, 5 steps) on 4 vCPUs (Intel Xeon).", "r²SCAN single point with band energies (5 atoms, 576 k-points, bands at 284 k-points): 16 s on 4 vCPUs (Intel Xeon).", "r²SCAN single point with density of states (5 atoms, 243 k-points, 1,944-point k-mesh for the density of states): 13 s on 4 vCPUs (Intel Xeon).", "r²SCAN+SOC single point with density of states (5 atoms, 243 k-points, 1,944-point k-mesh for the density of states): 11 s on 16 vCPUs (Intel Xeon).", "Together these used 20 vCPU-minutes."]}}